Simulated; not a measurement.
{"step": "H2O* → OH* + H*", "covered_by": "Me-amd*, 5 in the cell, or 3.1 a nm²", "abbreviations": {"Me-amd": "N,N'-dimethylacetamidinate, C4H9N2"}, "face": "Ru(0001)", "about": "Part of a network of reactions for the thermal atomic layer deposition of Ru on itself. The slab was cut from the crystal at rev-vdW-DF2's lattice (a = 2.711, c = 4.276 Å), and is 6.4 Å thick, with its lowest 50% of atoms held. In rev-vdW-DF2's tests of this slab with Cl, CO and an adatom, a finer k-mesh than the energies' moved an energy of adsorption by up to 0.01 eV (0.5%), a wider cell (where the site was the same) by 0.01 eV (0.6%), and more held layers by 0.07 eV (3.3%), where the percentages are of those energies' mean size.", "method": "Plane-wave PAW DFT in our DFT code. rev-vdW-DF2 made the structures and vibrations, from starts that learned potentials proposed, and r²SCAN+rVV10, optB88-vdW and RPBE are single points on those structures. optB88-vdW is close kin to rev-vdW-DF2, so their agreement shows little. RPBE has no dispersion, so it binds large fragments too weakly, to the slab and to each other. A star marks what is adsorbed. Energies are electronic, with no zero-point energy unless they say so. PET-MAD ran with D3 dispersion. The slab is Ru100, with its lowest 50 atoms held, in a cell of 1.59 nm² by 25 Å, with a dipole correction. Its k-mesh is 2×2 shifted for structures and 3×3 shifted for energies, which are extrapolated from a Gaussian smearing of 0.2 eV. Each energy had a search for lower electronic states. rev-vdW-DF2's also tested for a magnet, and the other methods have spin only where it found one. In a bond or a structure the slab's atoms are marked (s) and the layer's (l), and z is from the slab's highest atom under the layer alone. Atoms count as bonded within 1.22 times the sum of their covalent radii plus 0.1 Å, and hollows of different stacking aren't told apart. Wavenumbers are with the slab held still, so by the reduced mass the stretch of a bond to one of its atoms is too low, by up to about half where that atom is much the lighter. The layer is held still too, so the stretch of a heavy atom's bond to one of its light atoms can be several times too low. The layer's copies are spectators, and whatever the equation names is added to them. Every structure has that same count, which stay whole on the slab but are arranged anew, and its energy is taken against the layer alone, as its own search arranged it, which needn't be the lowest way. What is added can squeeze the spectators into the rest of a small cell, which can cost more than on a wide face at this coverage. Only a metal atom that is added, bare or in a complex, may bond to spectators, and not if one of its ligands is their like. Any other bond to one counts as another species, and so as another step. Whether such a layer would form, or last at a process's temperature, isn't tested here. Each reactant and product is at its lowest found, in a cell of its own with the whole layer.", "the_layer_alone_in_rev-vdW-DF2": {"copies_by_their_bonds": {"N to 1 Ru (×2)": 3, "N to 1 Ru; N to 2 Ru": 2}}, "search": "The learned potential PET-MAD began 18 scans and 40 guesses with the bonds half made, tried tops in 64 further arrangements of the spectators, and refined the lowest. DFT tried 3 of its lowest paths, and a lower one may exist. Moves between sites, of the spectators too, are taken to be faster than the step.", "known_errors": ["Against 15 barriers of small molecules on Ru, Rh, Ir and NiAl, derived from measurements (three are those of functionals that match molecular beams, one of them RPBE), the mean absolute error was 0.41 eV (46% of the mean size) in rev-vdW-DF2, 0.50 (55%) in r²SCAN+rVV10, 0.35 (39%) in optB88-vdW and 0.16 (18%) in RPBE. On average rev-vdW-DF2 put the 7 from the gas 0.56 eV (77%) too low, the 5 splittings on the surface 0.29 eV (31%) too low and the 3 recombinations 0.28 eV (22%) too high. In rev-vdW-DF2, 29 differences between them of over 0.2 eV (0.87 on average) were 58% off, and 86% had the right sign. So rev-vdW-DF2 missed our pass mark (0.2 eV and 25%, with differences under 50% off and 85% right in sign). RPBE met it. Trends between faces are barely tested. No measured case had a halogen, a precursor or a large ligand, or was on Mo or a silicide.", "That check is of clean faces. Among spectators only two values were checked, water's binding among O on Ru and CO's barrier to burning among O on Rh (with 0.44 of a layer, against the measured 0.5), and the mean absolute error was 0.18 eV (20% of the mean size) in rev-vdW-DF2, 0.33 (37%) in r²SCAN+rVV10, 0.18 (21%) in optB88-vdW and 0.27 (30%) in RPBE. These are too few for a pass.", "A lower arrangement may exist. A fragment that is no step's reactant has seldom had such a start.", "Of 161 random states and tops on covered faces, a search twice as long from another seed found one lower by over 0.1 eV for 29 (18%), by 1.12 eV at most, and only a higher one for 25. It found one for 1 of the 2 that had none.", "In 14 random cases with no spin in the narrower cells, VASP's r²SCAN+rVV10 gave the saddles' heights over their two ends within 0.008 eV of this program's on average (1.0% of their mean size), and 0.04 eV at worst."], "outcome": "The top is a saddle that was converged on DFT's forces, with a negative curvature along its mode. DFT relaxations from its two sides gave the structures before and after it. Those could stop at 0.05 eV/Å, so either may be a shelf and no true minimum.", "top_above_the_reactants_eV": {"covered": {"rev-vdW-DF2": 0.44, "r²SCAN+rVV10": 0.47, "optB88-vdW": 0.48, "RPBE": 0.55, "range": "0.11 eV, 23% of their mean size (0.04 eV without RPBE)"}, "clean": {"rev-vdW-DF2": 0.81, "r²SCAN+rVV10": 0.87, "optB88-vdW": 0.84, "RPBE": 0.89}}, "top_above_the_free_molecule_eV": {"covered": {"rev-vdW-DF2": -0.01, "r²SCAN+rVV10": -0.09, "optB88-vdW": -0.02, "RPBE": 0.62, "range": "0.71 eV, 384% of their mean size (0.08 eV without RPBE)", "signs": "differ, but only by RPBE's"}, "clean": {"rev-vdW-DF2": 0.2, "r²SCAN+rVV10": 0.12, "optB88-vdW": 0.23, "RPBE": 0.72}}, "top_above_the_products_eV": {"covered": {"rev-vdW-DF2": 1.03, "r²SCAN+rVV10": 1.23, "optB88-vdW": 0.97, "RPBE": 0.72, "range": "0.51 eV, 52% of their mean size (0.26 eV without RPBE)"}, "clean": {"rev-vdW-DF2": 1.34, "r²SCAN+rVV10": 1.49, "optB88-vdW": 1.33, "RPBE": 1.17}}, "reaction_energy_eV": {"covered": {"rev-vdW-DF2": -0.59, "r²SCAN+rVV10": -0.75, "optB88-vdW": -0.49, "RPBE": -0.17, "range": "0.58 eV, 116% of their mean size (0.26 eV without RPBE)", "signs": "agree"}, "clean": {"rev-vdW-DF2": -0.53, "r²SCAN+rVV10": -0.62, "optB88-vdW": -0.49, "RPBE": -0.28}}, "rise_of_the_top_from_the_clean_face_eV": {"rev-vdW-DF2": -0.21, "r²SCAN+rVV10": -0.21, "optB88-vdW": -0.25, "RPBE": -0.1, "range": "0.15 eV, 78% of their mean size (0.04 eV without RPBE)", "signs": "agree"}, "rates": {"about": "By transition-state theory, at kT/h over the highest in free energy of the top and the two sides, with no tunnelling, diffusion or count of equivalent paths. Where two fragments meet, a constant is per site, and is to be multiplied by both coverages. The adsorbate's atoms vibrate harmonically on a rigid slab, with imaginary modes and those under 50 cm⁻¹ raised to that, which understates the entropy of what is loosely bound. They leave out the layer's own vibrations and the entropy of its arrangements.", "°C": [200, 300, 400], "forward": {"rev-vdW-DF2_zero_point_change_to_the_top_eV": -0.19, "rev-vdW-DF2_prefactor_over_the_top_at_300_°C_per_s": "5.5e+12", "log10_rate_constant_per_s": {"rev-vdW-DF2": [10.0, 10.5, 10.9], "r²SCAN+rVV10": [9.6, 10.2, 10.6], "optB88-vdW": [9.6, 10.2, 10.6], "RPBE": [8.9, 9.6, 10.1], "range": [1.1, 0.9, 0.8], "range_without_RPBE": [0.4, 0.3, 0.3]}}, "backward": {"rev-vdW-DF2_zero_point_change_to_the_top_eV": -0.08, "rev-vdW-DF2_prefactor_over_the_top_at_300_°C_per_s": "1.7e+13", "log10_rate_constant_per_s": {"rev-vdW-DF2": [3.0, 4.9, 6.2], "r²SCAN+rVV10": [0.9, 3.1, 4.7], "optB88-vdW": [3.6, 5.4, 6.6], "RPBE": [6.3, 7.6, 8.5], "range": [5.4, 4.5, 3.8], "range_without_RPBE": [2.7, 2.3, 1.9]}}, "from_the_gas": {"about": "Of an ideal gas that is trapped at every collision, and then either leaves or takes this step, on 15 sites a nm². It assumes a free way to where the path begins, which may be a ready hole in the layer, so the real chance may be orders of magnitude lower.", "collisions_per_site_and_s_at_10_Pa": [19000.0, 17000.0, 16000.0], "log10_chance_per_collision_if_the_way_in_is_free": {"rev-vdW-DF2": [-1.9, -2.1, -2.1], "r²SCAN+rVV10": [-1.1, -1.4, -1.6], "optB88-vdW": [-1.8, -2.0, -2.1], "RPBE": [-8.6, -7.6, -6.9], "range": [7.5, 6.2, 5.3], "range_without_RPBE": [0.8, 0.7, 0.5]}}}, "in_rev-vdW-DF2": {"apart": {"H2O*": "O to 1 Ru", "H*": "H to 3 Ru", "OH*": "O to 2 Ru"}, "along_the_path": {"before": {"eV_against_the_top_on_the_structures_mesh": -0.45, "parting_O1–H2_Å": 1.0, "bonded": "no bond to the slab"}, "top": {"eV_against_the_top_on_the_structures_mesh": 0.0, "parting_O1–H2_Å": 1.41, "bonded": "O to 1 Ru; H to 1 Ru"}, "after": {"eV_against_the_top_on_the_structures_mesh": -0.92, "parting_O1–H2_Å": 3.24, "bonded": "O to 3 Ru; H to 3 Ru"}}, "at_the_top": {"bonds_to_the_slab_Å": {"O1–Ru(s)": [2.19], "H2–Ru(s)": [1.9]}, "own_bonds_Å": {"O1–H3": 0.98}, "bader_charge_e": -0.4, "bader_charges_e": {"O1": -1.04, "H2": 0.11, "H3": 0.54}, "work_function_eV": {"the_layer_alone": 2.63, "with_it": 2.67}, "wavenumbers_cm-1": "1073i 177 252 328 545 767 850 974 3427", "to_the_nearest_spectators_Å": ["H3–N(l) 1.93", "H2–H(l) 2.56", "O1–C(l) 2.90"], "structure_Å": "O1 0.00 0.00 2.06; H2 0.21 -1.11 1.22; H3 -0.98 -0.04 2.17; Ru(s) 0.05 0.55 -0.05; Ru(s) 1.46 -1.84 0.00; N(l) -2.84 0.48 2.10; H(l) -0.10 -2.65 3.24; C(l) 2.76 -0.69 2.61"}}, "notes": ["Some of the clean face's values are from a cell of another width."], "doubts": ["The barrier to getting through the layer from the gas has no estimate here, and may be what limits this step."], "run_times": ["a search for a fragment's layers with the learned potential PET-MAD (220 atoms): 5,787 s on 16 vCPUs (AMD EPYC).", "anneals by molecular dynamics, and relaxations with a learned potential, and not DFT (175 atoms): 136 s on one shared H100.", "relaxations with a learned potential, and not DFT (175 atoms): 3 s on one shared H100.", "rev-vdW-DF2 relaxation of a slab in our DFT code, 4 runs (175 atoms): 212 to 501 s each on 16 vCPUs (AMD EPYC).", "rev-vdW-DF2 single point on a slab in our DFT code, with a search for lower electronic states, 3 runs (175 to 178 atoms): 58 to 1,307 s each on 16 vCPUs (AMD EPYC, Intel Xeon).", "a search for a fragment's poses with the learned potential PET-MAD (103 atoms): 114 s on 16 vCPUs (AMD EPYC).", "a search for a step's saddles with the learned potential PET-MAD, 2 runs (103 to 178 atoms): 1,314 to 2,509 s each on 16 vCPUs (AMD EPYC).", "a search for a fragment's poses among spectators with the learned potential PET-MAD (178 atoms): 929 s on 16 vCPUs (Intel Xeon).", "rev-vdW-DF2 search for a saddle and its ends in our DFT code, with the learned potential PET-MAD choosing the steps (178 atoms): 2,758 s on 16 vCPUs (Intel Xeon).", "r²SCAN+rVV10 single point on a slab in our DFT code, with a search for lower electronic states, 2 runs (175 to 178 atoms): 311 to 359 s each on 16 vCPUs (AMD EPYC).", "optB88-vdW single point on a slab in our DFT code, with a search for lower electronic states, 2 runs (175 to 178 atoms): 117 to 170 s each on 16 vCPUs (AMD EPYC, Intel Xeon).", "RPBE single point on a slab in our DFT code, with a search for lower electronic states, 2 runs (175 to 178 atoms): 86 to 128 s each on 16 vCPUs (AMD EPYC, Intel Xeon).", "rev-vdW-DF2 force constants of an adsorbate by finite differences in our DFT code (178 atoms): 721 s on 16 vCPUs (AMD EPYC)."]}